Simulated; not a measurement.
{"formula": "Hf2Pt2InBi", "space_group": "I-42d", "property": "elastic stiffness", "method": {"name": "r²SCAN, from the stresses under strains of about 1% with the atoms relaxed, at 0 K", "program": "dft", "known_error": "In our tests of r²SCAN on semiconductors and insulators without moments, the bulk modulus was typically 6% from the measured one (167 crystals), and the shear modulus 4%, mostly too high (57)."}, "notes": ["The constants are the independent ones, in Voigt's notation, with x along a and y in the plane of a and b.", "The first three moduli are a polycrystal's, as Hill's means of Reuss's and Voigt's bounds, and they give the sound speeds and the Debye temperature. The hydrostatic bulk modulus is a single crystal's, in the limit of zero pressure. The minimum conductivity is Cahill's estimate of what vibrations alone would carry in the same solid fully disordered, at high temperature, and isn't the crystal's.", "An elastically stable crystal can still have unstable vibrations.", "The values leave out spin–orbit coupling.", "The remaining notes are on the crystal's structure and ground state.", "In an intermetallic compound, boride, carbide or silicide of a transition metal, the gap in r²SCAN can be too wide as well as too narrow.", "With spin–orbit coupling a gap in r²SCAN is usually too narrow, so it needn't be nearer the real one than the gap without."], "values": {"bulk_modulus_GPa": 139, "shear_modulus_GPa": 60.8, "young_modulus_GPa": 159, "poisson_ratio": 0.31, "elastically_stable": true, "elastic_constants_GPa": {"C11": 209, "C12": 105, "C13": 103, "C33": 206, "C44": 67.2, "C66": 66.9}, "density_g_per_cm3": 13.5, "hydrostatic_bulk_modulus_GPa": 139, "bulk_modulus_bounds_GPa": [139, 139], "shear_modulus_bounds_GPa": [60.3, 61.2], "universal_anisotropy_index": 0.07, "bulk_over_shear_modulus": 2.28, "young_moduli_along_x_y_z_GPa": [140, 140, 139], "linear_compressibilities_along_x_y_z_per_TPa": [2.37, 2.37, 2.48], "longitudinal_sound_speed_km_per_s": 4.04, "transverse_sound_speed_km_per_s": 2.12, "mean_sound_speed_km_per_s": 2.37, "debye_temperature_K": 252, "minimum_lattice_thermal_conductivity_W_per_m_K": 0.59}, "structure": {"cell": {"a": 6.408, "c": 12.845}, "sites": [["Hf", "8c", 0, 0, 0.2445], ["Pt", "8d", 0.2455, 0.25, 0.125], ["In", "4a", 0, 0, 0], ["Bi", "4b", 0, 0, 0.5]], "relaxed_in": "r²SCAN", "starting_structure": "a calculated one from the Open Quantum Materials Database"}, "ground_state": {"method": "r²SCAN", "program": "dft", "energy_above_hull_meV_per_atom": 0, "magnetic_order": "none"}, "run_times": {"this_property": ["r²SCAN relaxation in a fixed cell for the elastic constants, 4 runs (12 atoms, 200 k-points): from 35 s (4 steps) to 75 s (5 steps) on 16 vCPUs, summing to 3.7 min."]}}